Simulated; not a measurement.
{"film": "amorphous Ga–Zn oxide (Ga:Zn = 1:2)", "defect": "one H in an oxygen vacancy", "series": "Single H atoms in oxygen vacancies in amorphous Ga–Zn oxide (Ga:Zn = 1:2), from site to site", "method": "Plane-wave PAW DFT in our DFT code, at the one k-point (¼, ¼, ¼) and at the film's own fixed lattice. r²SCAN found the structures, with the middle of a smooth cutoff at 330 eV in the searches and then at 540 eV. HSE06, DD-PBE0 and HISS are single points at those structures, at 510 eV. DD-PBE0 has 1/ε∞ = 0.302 of exact exchange, by the film's calculated ε∞, and HISS is a double range-separated hybrid. An even number of electrons was relaxed without spin, and then tested for a lower magnetic state in r²SCAN, but in the hybrids only at saddles with a narrow gap. \"HSE06, relaxed\" is no single point, but has each structure converged again in HSE06. At each charge DFT relaxed starting structures about the site, and for a full shell that stayed there a learned potential proposed more. The lowest form at the site was taken, which needn't be the lowest in the cell. Where hops were searched, it then settled, step by step, into any lower minimum that it reaches with its electrons kept, either over less than 0.2 eV or, if that minimum is no hop away, by a way no higher than its lowest hop. Values are for the settled form unless they say otherwise. Only forms with the H on metal were searched, and a hydroxyl beside trapped electrons may lie lower. Further electrons count as the defect's if a metal within 4.2 Å of the H has a good share of them, so their trap may be a new bond beside it. Some starts at −1 moved metals or an O by 1 to 3 Å to make room for one, and how fast such a form arises is unknown. The learned potential followed up only the first round of those starts, and only where that gave a new or lower form. A formation energy has the Fermi level at the conduction edge, counts O from ½O₂ and H from ½H₂ at rest, and has Kumagai and Oba's correction for a charge's images. A level (q/q′) is the Fermi level at which those charges tie. Levels are counted from the same method's conduction edge in the perfect cell, with its atoms at rest, so a negative one is in the gap and a positive one in the band. That edge is at Γ, from a 2×2×2 mesh. Electrons that spread over more than a quarter of the atoms are the band's, and give no value. Atoms' shares and charges, lengths and harmonic wavenumbers are r²SCAN's. A free energy adds the ideal gas and three modes for each atom that comes or goes, and no other change in the film's vibrations or edges. To see whether the glass itself had relaxed, each full shell's form was undone, with any missing O put back in the best of up to 25 holes. A form one hop away wasn't, and may include such a gain. It's the end of one of the lowest few hops, and others may end lower. In, Ga and Zn count as bonded to O within 2.65, 2.35 and 2.5 Å, and to H within 2.45, 2.2 and 2.25. A bond to O is broken or made if it passes that by 0.15 Å on both sides. Coordinates are in Å from the O, the vacant site, the H or the middle of two H.", "film's_making": "The film is modelled by 7 cubic, periodic and stoichiometric cells of 156 atoms, with no surface and no hydrogen of their own. A learned potential cooled each from a melt, at 30 K/ps from 1,900 to 700 K, at no pressure. Most compositions were cooled more slowly, but those like this one then tend to crystallise. 1 more of this film's cells was dropped for beginning to crystallise. r²SCAN relaxed the cells to zero pressure, though a cube keeps a shear stress of about 1 GPa, and aged them: it put a vacancy (neutral, and +2) or a proton at each O, or a hydride beside each metal atom, relaxed, undid that and relaxed again, and kept any form that was over 0.04 eV lower with no O–O or metal–metal bond. A wider search can still find lower ones. A sputtered or ALD film isn't made so, and its structure may differ.", "known_errors": "At 34 sites r²SCAN's search was repeated with twice the effort and another seed. Of their 60 forms, 49 kept their energy within 0.05 eV. Seven came out lower, by up to 0.4 eV (about 30% of r²SCAN's gap), and four higher, by up to 0.75. Forms in five compositions were relaxed again in cells eight times as large, in r²SCAN at the lower cutoff and with no new search. Some bare vacancies then gave their electrons to the band, and fell by 0.4 to 1.5 eV (30% of r²SCAN's gap or more), so the small cell can hold forms that a film wouldn't. They were all three neutral ones whose filled level lay within 0.3 eV of the conduction edge, three of 13 from there to 0.7, and seven of nine at +1 within 0.6, but none of 13 deeper forms. With electrons kept at the defect, 39 levels moved by 0.05 eV (root mean square; 4% of that gap), and 81 formation energies by 0.06, but 20 others, in which more than five atoms move over 0.5 Å, by 0.18 (15%). At the same structures, 16 r²SCAN levels differed in VASP by 0.04 eV, and 40 formation energies by 0.07 (root mean squares; 3 and 5% of the gap). From each method's conduction edge, 29 levels lay on average 0.57 eV higher in r²SCAN than in the RPA with G₀W₀'s edge, and 0.40 higher in HSE06 (19 and 14% of G₀W₀'s gap). DD-PBE0's and HISS's differed from the RPA's by 2 and 5% of it (root mean squares), though their gaps are 17% wider. Those tests were made before starts that rearrange the film were added at −1. With about twice the starts, that form's energy then stayed within 0.05 eV at 11 of 16 sites, fell at two, by up to 0.7 eV (about half of r²SCAN's gap), and rose at three, by up to 0.5. In cells eight times as large, 20 forms with two electrons trapped beside one H were relaxed again too. Five of the nine whose filled level lay over r²SCAN's conduction edge or within 0.3 eV of it gave them to the band, but none of 11 deeper ones. With their electrons kept, their levels moved by 0.05 eV (root mean square; 3% of r²SCAN's gap). ", "lab_check": "We found no measured thermodynamic level or formation energy of this defect in an amorphous film, so those and their trends with composition are unchecked. In crystalline ZnO, r²SCAN makes H on an O site a shallow donor, as is observed. Five of hydrogen's harmonic wavenumbers in crystalline ZnO and In₂O₃ were 5.3% from measured ones in r²SCAN (root mean square, with the stretches' anharmonicity taken out), which just misses our bar of 5%. This defect's two were 8% low and 5% high. HSE06's gap of amorphous InGaZnO₄ is 21% under measured ones, and DD-PBE0's and HISS's are 8 to 9% over.", "cell": {"atoms": "Ga24 Zn48 O84", "side_Å": 12.62, "film's_density_g/cm³": 5.14}, "site": "cell 7, site 140 (GaZn2), an O that was chosen at random, apart from its cell's others", "that_O_in_the_perfect_film": {"its_metals_(and_how_many_O_each_has)": "Ga at 1.82 Å (4 O), Zn at 1.89 Å (4 O), Zn at 1.93 Å (4 O)", "Bader_charge_e": -1.29, "electron's_potential_energy_over_the_mean_at_O_eV": 0.2, "atoms_within_3.5_Å_xyz": "O 0.00 0.00 0.00; Ga -1.47 1.02 0.32; Zn 0.74 -1.18 1.28; Zn 1.16 0.51 -1.45; O -1.53 1.42 2.09; O -0.21 0.48 -2.93; O 2.26 -1.16 -1.69; O -1.52 2.56 -0.71; O -3.15 0.25 0.16; O 1.35 -2.90 0.46; O 2.50 -0.54 2.05; O -2.13 -1.69 -1.87; Zn 0.19 2.44 2.22; Ga -0.80 -1.31 -3.04; O 2.29 2.08 -1.50; O 1.95 2.45 1.45"}, "cell's_gap_eV": {"r²SCAN": 1.58, "HSE06": 2.79, "DD-PBE0": 4.0, "HISS": 3.7, "HSE06, relaxed": 2.82}, "calculated_static_permittivity_in_the_correction": 10.6, "charges": [{"charge": "+1", "starting_structures": "26", "hydrogen_is": "H on metal", "hydrogen": [{"nearest_O_Å": 2.794, "its_metals": "Ga at 1.68 Å (3 O), Zn at 1.75 Å (3 O)", "Bader_charge_e": -0.44}], "from_the_chosen_site_Å": 0.29, "film's_change": {"furthest_move": "Zn by 0.61 Å", "move_over_0.5_Å": "2 Zn", "bonds_made": "1 Zn–O"}, "atoms_within_3.5_Å_xyz": "H 0.00 0.00 0.00; Ga -1.27 1.08 0.18; Zn 0.88 -1.06 1.07; O -1.33 1.54 1.92; Zn 1.63 0.77 -2.19; O -2.96 0.36 -0.03; O -1.23 2.60 -0.87; O 1.38 -2.72 0.17; O -1.83 -1.51 -1.95; O -0.03 0.59 -3.12; O 2.60 -0.41 1.80; O 2.40 -1.00 -1.91; Zn 0.35 2.63 2.06; O 0.49 -1.52 2.98; O 2.03 2.48 1.15", "H's_wavenumbers_cm⁻¹": [1547, 872, 585], "formation_energy_eV": {"r²SCAN": 3.73, "HSE06": 3.92, "DD-PBE0": 4.48, "HISS": 4.58, "HSE06, relaxed": 3.94}, "of_which_the_images'_correction_in_r²SCAN_eV": 0.14, "a_lower_form_one_hop_away": {"hop": "from H on metal to a hydroxyl", "barrier_in_r²SCAN_eV": 1.2, "formation_energy_eV": {"r²SCAN": 2.64, "HSE06": 2.78, "DD-PBE0": 3.38, "HISS": 3.55, "HSE06, relaxed": 2.8}}, "to_add_for_a_free_energy_eV": {"for its H, against 0.05 bar of H₂": {"100 °C": 0.3}, "note": "Those two gases can't be in equilibrium together. In H₂, water sets a far lower potential for O, which wasn't calculated."}}, {"charge": "0", "starting_structures": "12, of which 2 gave electrons to the conduction band", "hydrogen_is": "H on metal", "hydrogen": [{"nearest_O_Å": 2.771, "its_metals": "Ga at 1.69 Å (3 O), Zn at 1.76 Å (3 O)", "Bader_charge_e": -0.46}], "trapped_electrons": {"of_the_highest_filled_level": "Ga with 4 O has 22% (and gains 0.38 e), Zn with 4 O has 15% (and gains 0.20 e)", "closest_of_those_metals": "Ga–Zn at 2.81 Å, against 3.25 in the perfect film"}, "from_the_chosen_site_Å": 0.23, "film's_change": {"furthest_move": "Zn by 1.20 Å", "move_over_0.5_Å": "5 Zn and 1 O", "bonds_broken": "4 Zn–O", "bonds_made": "5 Zn–O"}, "trapped_electrons'_Kohn–Sham_level_eV": {"r²SCAN": -0.16, "HSE06": -0.71, "DD-PBE0": -1.74, "HISS": -1.2, "HSE06, relaxed": -0.82}, "formation_energy_eV": {"r²SCAN": 4.92, "HSE06": 4.97, "DD-PBE0": 5.12, "HISS": 5.57, "HSE06, relaxed": 4.98}}, {"charge": "−1", "starting_structures": "99, of which 33 gave electrons to the conduction band, 7 trapped their charge elsewhere in the film and 3 went to another place or bonding", "hydrogen_is": "H on metal", "hydrogen": [{"nearest_O_Å": 2.438, "its_metals": "Zn at 1.60 Å (3 O), Zn at 1.64 Å (3 O)", "Bader_charge_e": -0.41}], "trapped_electrons": {"of_the_highest_filled_level": "Ga with 3 O has 21% (and gains 0.68 e), Ga with 3 O has 17% (and gains 0.54 e)", "closest_of_those_metals": "Ga–Ga at 2.44 Å, against 3.14 in the perfect film"}, "from_the_chosen_site_Å": 0.67, "film's_change": {"furthest_move": "O by 2.20 Å", "move_over_0.5_Å": "4 O, 2 Ga and 4 Zn", "bonds_broken": "1 Ga–O and 6 Zn–O", "bonds_made": "6 Zn–O"}, "atoms_within_3.5_Å_xyz": "H 0.00 0.00 0.00; Zn 1.08 0.64 -0.99; Zn 0.49 -0.53 1.48; O -0.95 0.59 2.17; O -0.32 0.62 -2.42; O 2.22 -1.02 -1.15; Ga -0.94 -1.18 -2.47; O 1.07 -2.49 1.04; Ga -2.49 0.95 1.18; O -2.20 -1.61 -1.26; Zn -1.80 1.99 -1.75; O -2.00 2.50 0.11; Ga 1.51 -2.76 -0.75; O 2.16 2.23 -0.97; O 2.15 -0.34 2.53; O 0.17 -2.68 -2.04; Zn -0.07 2.26 2.63", "H's_wavenumbers_cm⁻¹": [1816, 1138, 477], "trapped_electrons'_Kohn–Sham_level_eV": {"r²SCAN": -0.87, "HSE06": -1.67, "DD-PBE0": -2.77, "HISS": -2.31, "HSE06, relaxed": -1.67}, "formation_energy_eV": {"r²SCAN": 4.38, "HSE06": 4.08, "DD-PBE0": 3.7, "HISS": 4.19, "HSE06, relaxed": 4.06}, "of_which_the_images'_correction_in_r²SCAN_eV": 0.11, "to_add_for_a_free_energy_eV": {"note": "Those two gases can't be in equilibrium together. In H₂, water sets a far lower potential for O, which wasn't calculated."}}], "level_(+1/−1)_from_the_conduction_edge_eV": {"r²SCAN": 0.33, "HSE06": 0.08, "DD-PBE0": -0.39, "HISS": -0.19, "HSE06, relaxed": 0.06}, "that_level_with_the_lower_forms_one_hop_away_eV": {"r²SCAN": 0.87, "HSE06": 0.65, "DD-PBE0": 0.16, "HISS": 0.32, "HSE06, relaxed": 0.63}, "stable_charge_at_the_conduction_edge,_before_any_hop": {"r²SCAN": "+1", "HSE06": "+1", "DD-PBE0": "−1", "HISS": "−1", "HSE06, relaxed": "+1"}, "those_methods_agree_on_it": false, "formation_energy_of_this_site's_vacancy_with_no_H,_before_any_settling_elsewhere,_by_charge_eV": {"+2": {"r²SCAN": 4.73, "HSE06": 5.22, "DD-PBE0": 6.35, "HISS": 6.48, "HSE06, relaxed": 5.26}, "0": {"r²SCAN": 3.66, "HSE06": 3.55, "DD-PBE0": 3.67, "HISS": 4.04, "HSE06, relaxed": 3.55}}, "energy_of_filling_it_from_H₂,_for_each_H,_with_electrons_at_the_conduction_edge_eV": {"from charge 0 to +1": {"r²SCAN": 0.07, "HSE06": 0.37, "DD-PBE0": 0.81, "HISS": 0.54, "HSE06, relaxed": 0.39}, "from charge +2 to +1": {"r²SCAN": -1.0, "HSE06": -1.3, "DD-PBE0": -1.87, "HISS": -1.91, "HSE06, relaxed": -1.32}}, "notes": ["At charge 0, in r²SCAN, the highest filled level lies over the conduction edge or within 0.6 eV of it, so in a larger cell the band may take its electrons.", "At charge −1, the film doesn't go back once the defect is undone, but in r²SCAN stays 0.47 eV over where it began.", "In DD-PBE0 and HISS, the other charge is the stable one after that hop."], "note_on_the_runs": "A run of rough relaxations has up to four, with the time of all and the steps of the longest.", "run_times": ["rough r²SCAN relaxations of a search, in our DFT code, 73 runs (156 atoms): 81 to 1,939 s each on 4 vCPUs (AMD EPYC, AMD EPYC 9755, Intel Xeon).", "relaxations with a learned potential, and not DFT, 2 runs (156 atoms): 3 to 5 s each on one shared H100.", "r²SCAN relaxation and single point, in our DFT code, 5 runs (156 atoms): 137 to 437 s each on 8 vCPUs (AMD EPYC, AMD EPYC 9755, Intel Xeon).", "single points in HSE06, DD-PBE0, HISS, with the search for lower states, in our DFT code, 4 runs (156 atoms): 39 to 144 s each on one H100.", "HSE06 relaxation and single point, in our DFT code, 4 runs (156 atoms): 21 to 53 s each on one H100.", "r²SCAN force constants by finite differences, in our DFT code, 3 runs (156 atoms): 224 to 652 s each on 8 vCPUs (AMD EPYC 9755, Intel Xeon).", "the molecule O₂ in each method, in our DFT code (2 atoms): 43 s on one H200.", "the molecule H₂ in each method, in our DFT code (2 atoms): 42 s on one H200.", "rough r²SCAN relaxations of a search, in our DFT code (156 atoms): 7 s on one H200.", "r²SCAN relaxation and single point, in our DFT code (156 atoms): 10 s on one H200.", "single points in HSE06, DD-PBE0, HISS, with the search for lower states, in our DFT code (156 atoms): 34 s on one H200.", "HSE06 relaxation and single point, in our DFT code (156 atoms): 20 s on one H200.", "single points in r²SCAN, HSE06, DD-PBE0, HISS, with the search for lower states, in our DFT code (156 atoms): 102 s on one H200.", "single points in HSE06, with the search for lower states, in our DFT code (156 atoms): 30 s on one H200."]}